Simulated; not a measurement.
{"formula": "Cd3AsI2Br", "space_group": "Pm", "property": "lattice thermal conductivity", "of": {"temperature_K": 600}, "method": {"name": "the phonons' Boltzmann equation with three-phonon, four-phonon and isotope scattering, and wave-like tunnelling between branches, on forces from r²SCAN+rVV10", "program": "The DFT code, phono3py 4.13 and FourPhonon 1.3, with our own scripts for the force constants", "known_error": "In our tests near 300 K, some in PBEsol, crystals that were too anharmonic for this method or had imaginary modes came out at 0.3 to 4 times the measured value."}, "notes": ["The crystal is taken as perfectly ordered, and any mixing of its elements on one kind of site, as in a solid solution, would usually lower the conductivity, and greatly if their masses differ widely.", "An element's sites are numbered in the order in which the structure lists them.", "Wavevectors q are in the reciprocal axes of the conventional cell.", "The values leave out spin–orbit coupling.", "The remaining notes are on the crystal's structure and ground state.", "The gap in r²SCAN+rVV10 is typically 20 to 30% too narrow, by our tests."], "caution": "Some of these results are doubtful; see the notes after them.", "structure": {"cell": {"a": 7.238, "b": 4.532, "c": 7.634, "beta": 90.97}, "sites": [["Cd", "1a", 0, 0, 0], ["Cd", "1a", 0.4865, 0, 0.7532], ["Cd", "1b", 0.0473, 0.5, 0.569], ["As", "1a", 0.1384, 0, 0.6967], ["I", "1b", 0.153, 0.5, 0.1981], ["I", "1b", 0.6372, 0.5, 0.5529], ["Br", "1a", 0.6441, 0, 0.0682]], "relaxed_in": "r²SCAN+rVV10", "starting_structure": "a calculated one, made by putting other elements into a structure from the Materials Project or the Crystallography Open Database and relaxing it with the learned potential PET-OMat"}, "values": {"conductivity_W_per_m_K": null}, "ground_state": {"method": "r²SCAN+rVV10", "program": "dft", "energy_above_hull_meV_per_atom": 33, "magnetic_order": "none"}, "notes_on_the_results": {"notes": ["The conductivity isn't settled, since in displacements as large as thermal motion's at 600 K the cubic forces are 36.3% of the harmonic ones, and we trust force constants of the lattice at rest only up to 30%. The fitted force constants give no imaginary phonon.", "Its phonons' widths are on average 19.1% of their frequencies, counting none as over 100%, where we trust this perturbation theory only up to 8%. Without four-phonon scattering, whose calculated rates are unsure once they are so high, the mean width would be 5.7%. The solution itself came to 0.26 W/(m K), as a mean over directions. That and the figures below may be far off, and count as no values. In our tests, crystals that were too anharmonic mostly came out at 0.4 to 0.9 times their measured conductivities, but CuI at 4 times. The force constants were fitted to the forces in 206 randomly displaced supercells, with Born charges found by perturbation theory with r²SCAN.", "By direction, the solution came to 0.28 W/(m K) along a, 0.29 along b and 0.21 along c.", "The heat capacity is 1.15 MJ/(m³ K). In displacements as large as classical thermal motion's, the cubic forces are 36% of the harmonic ones. The strongest bonds set that figure, which says little of a loosely held atom. Over all the modes, most of which carry little heat, the phonons' widths are on average 19.1% of their frequencies, and would be 5.7% without four-phonon scattering. Four-phonon collisions make 53% of the scattering of those that carry the heat.", "Half of the heat is carried by phonons below 16 cm⁻¹, and nine tenths below 89, in a spectrum that reaches 257 and whose widest gap runs from 177 to 215. Half is carried by free paths of over 4.7 nm, in modes that hold 0.75% of the heat capacity. Half is carried by phonons that are faster than 1.1 km/s, and half by those that live longer than 4.4 ps. These medians follow whichever modes still carry the heat, so more scattering can raise them.", "By frequency, in steps of 20 cm⁻¹ from zero, the shares of the heat are 59, 21, 8, 1, 3, 1, 1, 0 and 1%, with 5% above 180. By branch, counted from the lowest at each wavevector, the first 6 carry 23, 31, 15, 5, 5 and 3%, and the other 15 together 19%.", "These are the 8 modes with the largest shares of the heat on this mesh of 1,683 wavevectors, each with its number of equivalent wavevectors, its frequency, speed and lifetime, and their joint share: branch 2 at q = (1/11, 0, 0), ×2, 5 cm⁻¹, 1.1 km/s, 82 ps, 2.8%; branch 2 at q = (1/11, 1/17, 0), ×4, 9 cm⁻¹, 1.6 km/s, 23 ps, 2.7%; branch 2 at q = (0, 1/17, 0), ×2, 6 cm⁻¹, 1.3 km/s, 52 ps, 2.4%; branch 3 at q = (1/11, 0, 0), ×2, 11 cm⁻¹, 2.6 km/s, 12 ps, 2.1%; branch 1 at q = (0, 1/17, 0), ×2, 5 cm⁻¹, 1.2 km/s, 50 ps, 2.1%; branch 1 at q = (1/11, 1/17, 0), ×4, 6 cm⁻¹, 1.1 km/s, 27 ps, 1.6%; branch 1 at q = (0, 0, 1/9), ×2, 5 cm⁻¹, 1.1 km/s, 39 ps, 1.5%; branch 2 at q = (0, 0, 1/9), ×2, 6 cm⁻¹, 1.1 km/s, 36 ps, 1.5%. The modes nearest Γ also stand for the longer waves that the mesh misses, so their shares, and those of the lowest frequencies, depend on the mesh. The four-phonon rates are sampled at random, so the lifetime and share of a mode that is scattered mostly that way can be far off.", "It would be 91% higher without four-phonon scattering, the same with one isotope of each element, and the same by relaxation times, which treat every collision as resisting the flow. Tunnelling between modes gives 52% of it, or 0.14 W/(m K), which is left out of the shares of the heat above. Our own correction for the longest sound waves, which phono3py's mesh samples poorly, gives 6% of the conductivity. In grains of 100 nm, whose walls scatter every phonon, it is 0.24 W/(m K), or 92% as much. That includes 0.14 W/(m K) of tunnelling, which was calculated again with the walls' scattering added to the modes' widths. Of the heat in those grains, tunnelling aside, half is carried below 18 cm⁻¹ and nine tenths below 97, and the lowest three branches carry 64%. With tunnelling, the conductivity within such a grain is 0.26 W/(m K) along a, 0.27 along b and 0.20 along c. Tunnelling isn't calculated again for the mean values without four-phonon scattering and with one isotope of each element, but is held at 0.14 W/(m K).", "By the fitted force constants, the lowest optical mode at Γ is 23 cm⁻¹, moving the atoms mostly along c, with 47% of its kinetic energy on Cd (19% on Cd3 and 16% on Cd1) and 42% on I (28% on I2 and 14% on I1); and the lowest mode of the waves that double the cell, at q = (0, 0, 1/2), is 14 cm⁻¹, moving the atoms mostly along a, with 54% of its kinetic energy on Cd (19% on Cd2 and 17% on Cd1), 23% on I (17% on I2), 12% on As and 11% on Br. Under 40 cm⁻¹ the fit can be off by tens of cm⁻¹, and can hide a weak instability. A mode can be low because its atoms are heavy, so these shares needn't show which atom is held most loosely.", "At 600 K its phonons are strongly damped. Heat then also shifts their frequencies, which is left out, and can change the value by a third or more.", "A separate calculation of its harmonic spectrum, by frozen waves, found no imaginary mode at its own wavevectors."]}, "run_times": {"this_property": ["Drawing of randomly displaced supercells: 1 s on 4 vCPUs (AMD EPYC).", "r²SCAN+rVV10 single point, 180 runs: from 6 s (21 atoms, 12 k-points) to 49 s (35 atoms, 12 k-points) on 16 vCPUs, summing to 49 min.", "r²SCAN+rVV10 single point, 30 runs: from 27 s (21 atoms, 2×2×2 k-mesh) to 49 s (28 atoms, 6 k-points) on 4 vCPUs (Intel Xeon), summing to 18 min.", "r²SCAN DFPT permittivity and Born charges with their ground state (7 atoms, 90 k-points, 360-point k-mesh for the density and further k-points of its own for the field's response): 1.7 min on 16 vCPUs (AMD EPYC).", "phono3py and FourPhonon, phonon Boltzmann transport with three-phonon scattering and randomly sampled four-phonon processes, after a fit of force constants to given forces (7 atoms, 1,683 three-phonon q-points): 7.5 min on 16 vCPUs (AMD EPYC).", "Together these used 17 vCPU-hours."]}}